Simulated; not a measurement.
{"formula": "LiI", "space_group": "Fm-3m", "property": "the elastic constants, and the bulk, shear and Young's moduli", "method": {"name": "small strains, starting from the crystal as relaxed in rev-vdW-DF2", "program": "VASP 6.6.1", "run_in": "rev-vdW-DF2", "as_run": ["VASP strained the relaxed crystal, in rev-vdW-DF2."], "in_general": "The cell is strained slightly along each independent direction, its atoms are relaxed, and the elastic constants are read from the stresses, in the ground state's own method and magnetic order. The moduli are Hill's means for a dense polycrystal at 0 K. They say how a perfect crystal gives at first, and nothing of when it yields or breaks. Our DFT code, VASP or ABINIT gives the forces and stresses, and our own scripts fit the constants to them. Outside our DFT code they also relax the atoms, and they correct VASP's stress for its cutoff."}, "notes": ["VASP strained the relaxed crystal, in rev-vdW-DF2."], "values": {"bulk_modulus_in_GPa": 22, "shear_modulus_in_GPa": 15, "Young's_modulus_in_GPa": 36}, "structure": {"cell": {"a": 5.961}, "sites": [["Li", "4a", 0, 0, 0], ["I", "4b", 0.5, 0.5, 0.5]], "relaxed_in": "rev-vdW-DF2", "starting_structure": "a measured one from the Crystallography Open Database"}, "notes_on_the_results": {"notes": ["Elastic constants in GPa (atoms relaxed under strains of about 1%): C₁₁ = 39.7, C₁₂ = 12.8, C₄₄ = 15.5.", "A polycrystal, by Hill's mean: bulk modulus 21.8 GPa, shear modulus 14.6 GPa, Young's modulus 35.8 GPa, Poisson's ratio 0.23."]}, "run_times": {"this_calculation": ["The learned potential PET-OMat, finite-difference Hessian to precondition DFT's relaxation, 2 runs (2 atoms): 1 s each on 4 vCPUs (AMD EPYC).", "VASP, rev-vdW-DF2 relaxation in a fixed cell for the elastic constants, 2 runs (2 atoms, 7×7×7 k-mesh, 1 step): 10 to 12 s each on 16 vCPUs (AMD EPYC).", "Together these used 6.0 vCPU-minutes."]}}